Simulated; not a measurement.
{"formula": "CaLa8Rh4", "space_group": "C2/m", "property": "Bader charges", "method": {"name": "r²SCAN, with Bader's analysis of the density", "program": "our DFT code", "known_error": "In our tests on over 100 crystals, our DFT code's and VASP's mean charges of an element differed by 0.01 e in the median, and by about 0.3 e at most, in perchlorates, where our DFT code's match a calculation with all the electrons."}, "notes": ["Sites are numbered by element in the order of the structure's list, and are given only where an element's atoms differ by 0.05 e or more.", "A Bader charge is not an oxidation state: in a salt it's usually smaller, and in an alloy it also counts how the atoms share the space.", "Our own script averages the atoms' charges, and gives any maximum of the density on a bond between two like atoms of a non-metal or metalloid to those atoms.", "Electrons between the atoms, as in an electride, count as an atom's unless the density has a maximum there."], "structure": {"cell": {"a": 20.436, "b": 4.228, "c": 13.836, "beta": 131.76}, "sites": [["Ca", "2a", 0, 0, 0], ["La", "4i", 0.0417, 0, 0.7375], ["La", "4i", 0.2911, 0, 0.9285], ["La", "4i", 0.3356, 0, 0.6589], ["La", "4i", 0.3646, 0, 0.4086], ["Rh", "4i", 0.1456, 0, 0.4623], ["Rh", "4i", 0.3371, 0, 0.1771]], "relaxed_in": "r²SCAN", "starting_structure": "a calculated one from the Alexandria database"}, "values": {"mean_charges_e": {"Ca": 0.16, "La": 0.95, "Rh": -1.94}, "charges_of_unlike_sites_e": {"La1": 0.97, "La2": 0.92, "La3": 0.89, "La4": 1.04}, "mean_basin_volumes_Å3": {"Ca": 43.9, "La": 33.4, "Rh": 33.8}}, "ground_state": {"method": "r²SCAN", "program": "our DFT code", "energy_above_hull_meV_per_atom": 26, "magnetic_order": "none"}, "run_times": {"this_property": ["Our DFT code, r²SCAN single point with Bader charges (13 atoms, 192 k-points): 23 s on 16 vCPUs (AMD EPYC)."]}}